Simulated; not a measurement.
{"formula": "Sb16Te3", "space_group": "R-3m", "property": "plasma frequency and Fermi velocity", "method": {"name": "r²SCAN+rVV10", "program": "The DFT code and BoltzTraP2 26.3.1", "known_error": "In our tests on 28 metals, its plasma frequencies missed the measured ones by 13% in the median and were mostly too high, most of all in the magnets Fe and FeSn, at 1.7 and 2.6 times the measured."}, "notes": ["BoltzTraP2 interpolated the bands from 13398 irreducible k-points. The sums over the Fermi surface are at 300 K, without spin–orbit coupling. The plasma frequency is Drude's, unscreened. All electrons are taken to have one mean free path λ, which isn't calculated. Correlations that make electrons heavier are left out."], "caution": "Some of these results are doubtful; see the notes after them.", "values": {"plasma_frequency_eV": 1.45, "rms_fermi_velocity_1e5_m_per_s": 5.76, "resistivity_times_mean_free_path_1e-16_ohm_m2": 148, "lowest_plasma_frequency_eV": 1.11, "highest_plasma_frequency_eV": 1.59, "resistivity_times_mean_free_path_along_best_axis_1e-16_ohm_m2": 125, "resistivity_times_mean_free_path_along_worst_axis_1e-16_ohm_m2": 236}, "structure": {"cell": {"a": 4.321, "c": 109.71}, "sites": [["Sb", "6c", 0, 0, 0.056], ["Sb", "6c", 0, 0, 0.1045], ["Sb", "6c", 0, 0, 0.1598], ["Sb", "6c", 0, 0, 0.2081], ["Sb", "6c", 0, 0, 0.2635], ["Sb", "6c", 0, 0, 0.3156], ["Sb", "6c", 0, 0, 0.4241], ["Sb", "6c", 0, 0, 0.4724], ["Te", "3a", 0, 0, 0], ["Te", "6c", 0, 0, 0.3665]], "relaxed_in": "r²SCAN+rVV10", "starting_structure": "a calculated one from the Materials Project"}, "ground_state": {"method": "r²SCAN+rVV10", "program": "dft", "energy_above_hull_meV_per_atom": 2, "magnetic_order": "none"}, "notes_on_the_results": {"notes": ["The plasma frequency is 1.59 eV in the ab plane and 1.11 along c, with a root mean square of 1.45. On their own k-mesh, these sums have 0.075 states per eV and atom at the Fermi level.", "The resistivity times λ is 125 × 10⁻¹⁶ Ω m² in the ab plane and 236 along c, with a harmonic mean of 148.", "In this method it has few carriers, whose number rests on a slight overlap of the bands, so these figures are only rough.", "The remaining notes are on the crystal's structure and ground state.", "The ground state's bands, in r²SCAN+rVV10, touch or overlap only slightly, and that functional can close a real gap."]}, "run_times": {"this_property": ["r²SCAN+rVV10 single point with band energies, 32 runs (19 atoms, 100 k-points): from 14 s (bands at 16 k-points) to 4.6 min (bands at 1,117 k-points) on 16 vCPUs (AMD EPYC), summing to 85 min.", "BoltzTraP2, band interpolation and Boltzmann transport, 6 runs (19 atoms): from 2 s (8 bands, 16 irreducible k-points) to 20 s (11 bands, 1,922 irreducible k-points) on 4 vCPUs (Intel Xeon), summing to 38 s.", "BoltzTraP2, band interpolation and Boltzmann transport, 2 runs (19 atoms, 11 bands): 2.3 min (5,875 irreducible k-points) and 12 min (13,398 irreducible k-points) on 32 vCPUs.", "Together these used 30 vCPU-hours."]}}